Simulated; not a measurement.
{"formula": "Ni15PtAl4", "space_group": "P4/mmm", "property": "electric field gradients and quadrupole couplings", "method": {"name": "r²SCAN", "program": "our DFT code", "known_error": "These runs use our DFT code's usual PAW data, as the ground state did."}, "notes": ["The gradients are for atoms at rest. Vzz is the tensor's principal value of largest size. A coupling is the size of eQVzz/h, for the isotope's tabulated quadrupole moment Q (Stone, IAEA, INDC(NDS)-0833, 2021). A site's number counts its element's sites in the structure's order.", "Spin–orbit coupling is left out, which can move the gradients at and beside Pt. In our tests it moved some heavy elements' by next to nothing, and Bi's in Bi₂Se₃ by over half.", "We haven't compared a gradient at Pt with measurement, so the known error doesn't cover it.", "The gradients are those of the magnetic state, whose order, uneven filling of the orbitals or slight distortion can give a site a gradient or an asymmetry that the structure's symmetry forbids. Where it makes a site's atoms differ, the largest is given. An NQR line leaves out the hyperfine field of that order, which would split it.", "The remaining notes are on the crystal's structure and ground state.", "r²SCAN can give a metal moments that are too large, or that the real one lacks, and can choose the wrong order."], "caution": "Some of these results are doubtful; see the notes after them.", "values": {"sites": {"Ni1": {"Vzz_1e21_V_per_m2": 1.49, "asymmetry": 0.0, "isotope": "61Ni", "quadrupole_coupling_size_MHz": 5.83, "highest_NQR_line_MHz": 2.92}, "Ni2": {"Vzz_1e21_V_per_m2": -1.49, "asymmetry": 0.15, "isotope": "61Ni", "quadrupole_coupling_size_MHz": 5.83, "highest_NQR_line_MHz": 2.92}, "Ni3": {"Vzz_1e21_V_per_m2": -1.28, "asymmetry": 0.0, "isotope": "61Ni", "quadrupole_coupling_size_MHz": 5.03, "highest_NQR_line_MHz": 2.52}, "Ni4": {"Vzz_1e21_V_per_m2": -1.3, "asymmetry": 0.0, "isotope": "61Ni", "quadrupole_coupling_size_MHz": 5.09, "highest_NQR_line_MHz": 2.55}, "Ni5": {"Vzz_1e21_V_per_m2": 0.51, "asymmetry": 0.99, "isotope": "61Ni", "quadrupole_coupling_size_MHz": 2.01, "highest_NQR_line_MHz": 1.16}, "Ni6": {"Vzz_1e21_V_per_m2": -1.65, "asymmetry": 0.06, "isotope": "61Ni", "quadrupole_coupling_size_MHz": 6.45, "highest_NQR_line_MHz": 3.23}, "Pt": {"Vzz_1e21_V_per_m2": 1.9, "asymmetry": 0.0, "Vzz_axis": "along c"}, "Al1": {"Vzz_1e21_V_per_m2": -0.08, "asymmetry": 0.0, "isotope": "27Al", "quadrupole_coupling_size_MHz": 0.295, "highest_NQR_line_MHz": 0.088}, "Al2": {"Vzz_1e21_V_per_m2": 0.04}}}, "structure": {"cell": {"a": 3.551, "c": 17.694}, "sites": [["Ni", "1a", 0, 0, 0], ["Ni", "2e", 0, 0.5, 0.5], ["Ni", "2g", 0, 0, 0.2032], ["Ni", "2g", 0, 0, 0.401], ["Ni", "4i", 0, 0.5, 0.1041], ["Ni", "4i", 0, 0.5, 0.3024], ["Pt", "1c", 0.5, 0.5, 0], ["Al", "2h", 0.5, 0.5, 0.2045], ["Al", "2h", 0.5, 0.5, 0.4016]], "relaxed_in": "r²SCAN", "starting_structure": "a calculated one from the Alexandria database"}, "ground_state": {"method": "r²SCAN", "program": "our DFT code", "energy_above_hull_meV_per_atom": 31, "magnetic_order": "ferromagnetic"}, "notes_on_the_results": {"notes": ["At Pt, a coarser mesh of k-points changes the gradient by 9%.", "By Löwdin's projections in our DFT code, Pt's d orbitals hold 9.04 electrons, and dxy + dx²−y² − (dxz + dyz)/2 − dz² is +0.02, with z along the axis of Vzz. These counts move charge from anions to cations, so they compare only between sites with like neighbours, and to about 0.03 electron. A positive imbalance makes Vzz more positive, but uneven p orbitals, which aren't counted, often outweigh it.", "The gradient at Pt is what is left of large parts that cancel.", "The gradient at Ni1, Ni2, Ni3, Ni4, Ni5 and Ni6 is less sure than the known error says. In our repeats of gradients over 0.3 × 10²¹ V/m² that passed our other checks, our DFT code's and VASP's sizes differed by over a quarter at 17 of 48 sites of Ni, against 4% of the sites of most other elements.", "At Ni1, Ni2, Ni3, Ni4, Ni5, Ni6, Al1 and Al2, a coarser mesh of k-points may change the gradient by up to a quarter, or by 0.04 × 10²¹ V/m² where it is small.", "At Al2 the asymmetry comes out as 0.00, and 27Al's coupling and highest NQR line as 0.127 and 0.038 MHz. Only Vzz is given as a value, and it shows only that the gradient is near zero, since in a metal so small a one may be mostly the k-mesh's noise.", "Where the asymmetry is near 1, Vzz's sign and axis say little."]}, "run_times": {"this_property": ["Our DFT code, r²SCAN single point with electric field gradients (20 atoms, 900 k-points, spin-polarised): 2.6 min on 16 vCPUs (Intel Xeon).", "Our DFT code, r²SCAN single point with electric field gradients on a coarser k-mesh as a check (20 atoms, 392 k-points, spin-polarised): 3.1 min on 4 vCPUs (Intel Xeon).", "Our DFT code, r²SCAN single point (20 atoms, 1,014 k-points, spin-polarised): 3.1 min on 16 vCPUs (Intel Xeon).", "Together these used 1.7 vCPU-hours."]}}